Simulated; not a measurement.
{"formula": "C8H8O14P2Sn4", "space_group": "P2_1/c", "property": "refractive index and optical absorption", "method": {"name": "r²SCAN+rVV10 by independent particles, moved to HSE06's gap, without excitons, local fields, phonons or spin–orbit coupling", "program": "dft", "known_error": "In our tests on 54 crystals with direct gaps over 1.2 eV, it missed the refractive index measured below the gap by 3% on average, while Abbe numbers were about a quarter too high, and absorption near the edge was often only half the measured."}, "notes": ["The onsets share the error of HSE06's gap. In our tests on 150 semiconductors to which it gave 1 to 4 eV, HSE06 missed the measured gap by 0.3 eV on average, and was up to about 1 eV too narrow in ionic ones.", "Coordinates of k are in the reciprocal axes of the conventional cell.", "The remaining notes are on the crystal's structure and ground state.", "The gap in r²SCAN+rVV10 is typically 20 to 30% too narrow, by our tests."], "structure": {"cell": {"a": 4.753, "b": 22.906, "c": 8.036, "beta": 93.35}, "sites": [["Sn", "4e", 0.0107, 0.0879, 0.3557], ["Sn", "4e", 0.1652, 0.5887, 0.6833], ["H", "4e", 0.177, 0.2273, 0.021], ["H", "4e", 0.2233, 0.2304, 0.2393], ["H", "4e", 0.3098, 0.7345, 0.9921], ["H", "4e", 0.314, 0.7205, 0.7777], ["C", "4e", 0.3354, 0.2259, 0.1252], ["C", "4e", 0.4153, 0.5044, 0.4167], ["C", "4e", 0.4203, 0.1672, 0.5612], ["C", "4e", 0.4494, 0.7253, 0.8912], ["P", "4e", 0.4899, 0.1545, 0.1224], ["O", "4e", 0.1873, 0.1685, 0.4762], ["O", "4e", 0.2085, 0.5382, 0.4181], ["O", "4e", 0.264, 0.1082, 0.1519], ["O", "4e", 0.268, 0.653, 0.2436], ["O", "4e", 0.4099, 0.6478, 0.5554], ["O", "4e", 0.4522, 0.62, 0.9039], ["O", "4e", 0.4915, 0.0231, 0.7918]], "relaxed_in": "r²SCAN+rVV10", "starting_structure": "a measured one from the Crystallography Open Database"}, "values": {"refractive_index_at_long_wavelengths": 1.8, "electronic_permittivity": 3.26, "refractive_index_at_589_nm": 1.84, "refractive_index_at_589_nm_by_polarisation": {"at 24° from a": 1.82, "along b": 1.85, "at 27° from c": 1.86}, "birefringence_at_long_wavelengths": 0.03, "birefringence_at_589_nm": 0.032, "abbe_number": 28, "onset_of_direct_absorption_at_1_per_μm_eV": 3.74, "onset_above_band_gap_eV": 0.07, "onset_of_direct_absorption_at_10_per_μm_eV": 5.1, "direct_absorption_at_589_nm_per_μm": 0, "efficiency_of_an_ideal_solar_cell_0.5_μm_thick_by_direct_absorption_percent": 0.4}, "ground_state": {"method": "r²SCAN+rVV10", "program": "dft", "energy_above_hull_meV_per_atom": 174, "magnetic_order": "none"}, "notes_on_the_results": {"notes": ["Every transition is moved up by 0.92 eV, which makes the least direct gap 3.70 eV, as in HSE06. The band gap in HSE06 is 3.67 eV, and without phonons nothing is absorbed between the two.", "The transition across r²SCAN+rVV10's least direct gap, at a point near k = (0.27, 0, 0.17), is weak: its Kane energy 2|p|²/m is 0.03 eV, as a mean over polarisations. That is summed over the 2 transitions within about 0.03 eV of the lowest. The first transition at that point whose mean Kane energy is 1 eV or more lies 1.50 eV higher.", "Some polarisation reaches 1 per μm at 3.72 eV, and each has done so by 4.01 eV. But they don't all reach it at once until 4.28 eV.", "Up to 11 eV, the mean ε₂, smoothed by 0.1 eV, has peaks of 0.22 at 4.3 eV, 3.1 at 6.1 eV, 3.1 at 7.2 eV and 2.5 at 10.4 eV."]}, "run_times": {"this_property": ["HSE06 single point with band energies (72 atoms, 10 k-points, bands at 7 k-points): 49 s on 32 vCPUs (AMD EPYC).", "r²SCAN+rVV10 single point with independent-particle optics (72 atoms, 20 k-points, 10-point k-mesh for the optics, 385 bands, k·p interpolation between the k-points): 1.7 min on 16 vCPUs (AMD EPYC).", "r²SCAN+rVV10 single point with independent-particle optics (72 atoms, 20 k-points, 1 k-point for the optics, 107 empty bands): 42 s on 16 vCPUs (AMD EPYC).", "Together these used 64 vCPU-minutes."]}}